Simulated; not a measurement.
{"formula": "PdPt2", "space_group": "I4/mmm", "property": "surface energy and work function", "of": {"face": "(1 0 3)", "termination": "PdPt2, with PdPt2 at 2.27 Å beneath it as cut"}, "method": {"name": "r²SCAN on a slab", "program": "dft", "known_error": "In our r²SCAN tests on four faces of Fe and Ni, work functions were 0.25 to 1.0 eV too low, and Fe's mean surface energy matched measurement; other magnets' are untested."}, "notes": ["The slab was started in the crystal's magnetic order, and no other was tried at the face.", "The surface stress is rough: in our test on one face of a metal, it went from 0.8 to 1.9 N/m with the mesh and the thickness.", "The moments are sizes, for each element's outermost atoms, however deep those lie. Each is within a sphere whose radius is about 0.4 of its atom's shortest bond, so a change in that bond at the face changes the value by that alone.", "The slab is bare and stoichiometric. A learned potential (PET-OMat) chose its cut and starting positions, from which r²SCAN relaxed it. A reconstruction may have been missed, and no other thickness was tried.", "The values leave out spin–orbit coupling.", "The remaining notes are on the crystal's structure and ground state.", "Another structure of this formula, one from our own calculations in space group P-1, lies 12 meV per atom below the crystal."], "caution": "The crystal's structure or ground state is in some doubt; see the notes after the results.", "structure": {"cell": {"a": 2.773, "c": 11.834}, "sites": [["Pd", "2a", 0, 0, 0], ["Pt", "4e", 0, 0, 0.3337]], "relaxed_in": "r²SCAN", "starting_structure": "a calculated one from the Alexandria database", "slab": {"atoms": 30, "thickness_A": 11.3, "surface_cell": {"a": 2.77, "b": 14.47, "gamma": 90.0}}}, "values": {"surface_energy_J_per_m2": 1.65, "work_function_eV": 5.53, "tensile_surface_stress_averaged_over_directions_N_per_m": 3.8, "outer_atoms_move_out_from_slab_middle_A": {"Pt": -0.02, "Pd": 0.02}, "moment_within_spheres_of_topmost_atoms_μB": {"Pt": 0.26, "Pd": 0.24}, "their_moment_within_spheres_in_the_crystal_μB": {"Pt": 0.36, "Pd": 0.36}}, "ground_state": {"method": "r²SCAN", "program": "dft", "energy_above_hull_meV_per_atom": 14, "magnetic_order": "ferromagnetic"}, "notes_on_the_results": {"notes": ["The cut breaks 19.9 Pd–Pt (2.78 Å), 19.9 Pt–Pt (2.77 to 2.79 Å) and 5.0 Pd–Pd (2.77 Å) bonds per nm², for the two new faces together.", "The remaining notes are on the crystal's structure and ground state.", "DFT often gives a metal weak moments that the real one lacks, so this one's may not be real.", "The moments vanish in a run with spin–orbit coupling, so the magnetic order that is given may exist only without it."]}, "run_times": {"this_property": ["The learned potential PET-OMat, first guess at the structure, which DFT may not use (6 atoms): 8 s on 4 vCPUs (AMD EPYC).", "The learned potential PET-OMat, screening and relaxations of candidate slabs, 3 runs (at most 96 atoms): from 15 s (1 face) to 2.7 min (13 faces) on 16 vCPUs, summing to 3.6 min.", "r²SCAN relaxation in a fixed cell, 5 runs (spin-polarised, cell with vacuum, 4 steps): from 21 s (12 atoms, 91 k-points) to 81 s (24 atoms, 39 k-points) on 16 vCPUs (AMD EPYC), summing to 5.1 min.", "r²SCAN relaxation in a fixed cell, 2 runs (6 atoms, 169 k-points, spin-polarised, cell with vacuum, 3 steps): 32 to 34 s each on 4 vCPUs (AMD EPYC).", "r²SCAN single point, 12 runs: from 16 s (6 atoms, 2,400 k-points, spin-polarised) to 2.5 min (24 atoms, 100 k-points, spin-polarised, cell with vacuum) on 16 vCPUs, summing to 9.8 min.", "r²SCAN single point, 2 runs (6 atoms): 47 s (400 k-points, spin-polarised, cell with vacuum) and 50 s (2,500 k-points) on 4 vCPUs (AMD EPYC).", "Together these used 5.1 vCPU-hours.", "These runs were for 5 cuts of its faces together."]}}